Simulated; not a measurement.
{"formula": "Zn2SeS", "space_group": "P3m1", "property": "point defect", "of": {"defect": "Gd on Zn's site", "site": ["Zn", "1a", 0, 0, 0]}, "method": {"name": "r²SCAN supercell at one k-point, searched from several starting structures in PBEsol, corrected for its size, and set against HSE06's band edges, with the 4f electrons of Gd held in the core, as many as Gd³⁺ has, but put in the valence for a final correction to the energy", "program": "VASP 6.6.1, with our DFT code for the band edges and the permittivity, and pydefect 0.10.1 for the correction", "known_error": "This sort of defect wasn't checked systematically, but donors' levels deeper than 0.1 eV were 0.4 eV from measured ones on average, and anion vacancies' 0.6 eV; any level at which the 4f shell of Gd gains or loses an electron is missing, and so is any charge that needs one; formation energies were 0.5 eV off for Schottky and Frenkel pairs, nearly all in halides, and a like calculation of neutral oxygen vacancies was 0.8 eV off. The correction for Gd's 4f electrons hasn't been checked against measurement."}, "notes": ["The remaining notes are on the crystal's structure and ground state.", "The gap in r²SCAN is typically 20 to 30% too narrow, by our tests."], "caution": "Some of these results are doubtful; see the notes after them.", "structure": {"cell": {"a": 3.903, "c": 6.411}, "sites": [["Zn", "1a", 0, 0, 0], ["Zn", "1b", "1/3", "2/3", 0.4775], ["Se", "1a", 0, 0, 0.6166], ["S", "1b", "1/3", "2/3", 0.1136]], "relaxed_in": "r²SCAN", "starting_structure": "a calculated one from the Open Quantum Materials Database"}, "values": {"host_band_gap_eV": 2.66, "stable_charges": [1, 0], "transition_levels": [{"charges": "+1/0", "above_valence_band_eV": 2.63, "below_conduction_band_eV": 0.03, "kind": "shallow donor"}], "formation_energy_with_fermi_level_at_valence_band_top_eV": {"+1": -0.44, "0": 2.18, "-1": null}, "formation_energy_with_fermi_level_in_mid_gap_eV": 0.88, "growth_for_these_energies": {"favours_the_defect": "most", "chemical_potentials_from_elements_at_0_K_eV": {"Gd": -2.94, "Zn": 0.0}, "in_equilibrium_with": ["the phases into which the crystal would decompose, in its place", "elemental Zn", "solid ZnSe from the Materials Project", "solid Gd₂S₃ from the Materials Project"]}}, "ground_state": {"method": "r²SCAN", "program": "our DFT code", "energy_above_hull_meV_per_atom": 16, "magnetic_order": "none"}, "notes_on_the_results": {"notes": ["Charges from +1 to −3 were calculated, in a supercell of 48 atoms whose images lie 10.1 Å apart. There, at one mean-value k-point, away from Γ, VASP relaxed 19 defect structures with PBEsol, and then, with r²SCAN, the best at each charge that the defect held. A relaxation stops, often at its first step in the second functional, once it is predicted to gain under 4 meV more in the first or 8 meV in the second, and that gain is counted. One that runs out of steps may have up to 50 meV left. The size correction (after Kumagai and Oba) uses a static permittivity of 8.7 to 9.2 by axis. Of two sites it is on the one that is lowest at a charge of +1, by 0.67 eV in PBEsol. Its other charges were started only there, and on another site its levels may differ.", "Aligned by the mean electrostatic potential, HSE06's valence-band top lies 0.36 eV below r²SCAN's, and its conduction-band bottom 0.21 eV above r²SCAN's, whose gap is 2.08 eV with the supercell's settings. Unless it is said below, a deep level stays put while those edges move, so its depth changes by that edge's shift.", "The level (+1/0) is shallow: no deeper state of its electron was found by a search that began in PBEsol, and a hydrogen-like model with a calculated band mass of 0.18 free-electron masses binds it by roughly 0.031 eV. No negative state was found to be stable in the gap (though the crossing (+1/−1) lies only 0.10 eV inside the conduction band).", "At a charge of +1, it has 3 S at 2.63 Å and 2 Se at 2.85 to 3.18 Å, where Zn had 3 S at 2.37 Å and 1 Se at 2.46 Å, and lies 0.5 Å off the site.", "At a charge of −1 it or the atoms near it can rearrange, but the best such structure that was found misses being stable by 0.23 eV where it comes nearest: it has 3 S at 2.66 to 2.73 Å, 2 Se at 2.90 to 3.26 Å and 2 Zn at 3.03 Å, where Zn had 3 S at 2.37 Å and 1 Se at 2.46 Å, and lies 0.5 Å off the site, and 2 Zn atoms have moved 0.9 to 1.0 Å towards the defect's site.", "These energies put the crystal 16 meV per atom above its competing phases of other formulas, which is within the functional's error, so it is taken as level with them, which narrows the chemical potentials' range or fixes them.", "The 4f electrons of Gd are held in the core, so any band edge, level or trapping that they would bring is left out. But the competing phases have those electrons in the valence. So VASP repeated the finished supercell that way at a charge of +1, with the atoms held and seven more unpaired electrons, and likewise the ferromagnetic metal. That moved the formation energy by +0.19 eV at +1, which the energies here include. The change at +1 is taken to hold at a charge of 0 too, where Gd's own state is much the same. The change wasn't calculated at charges of −1, −2 and −3, where Gd's share of the defect's electrons, or of their spin, may differ. An energy or a crossing that is quoted there borrows another charge's change. That matters most where Gd has an unpaired electron, which may gain a few tenths of an eV by aligning with the 4f spin. Each charge's spin and structure were chosen with the 4f electrons still in the core.", "With the Fermi level at the valence-band top, the formation energy is roughly 5.07 eV at a charge of −1, roughly 8.72 eV at −2 and roughly 11.56 eV at −3. By these runs those charges are never stable, and in a larger cell the defect may not keep them.", "With the Fermi level less than 0.44 eV above the valence-band top its energy is below zero, so it would form until it had pushed the Fermi level back.", "Only the nearest neighbours are listed, so longer bonds may be left out. HSE06 often makes so wide a gap too narrow, by a few tenths of an eV or, in the widest, by over 2 eV, so levels may lie further from one edge or both than is given, and one just inside the true gap may be missed. The edges' error also passes into the formation energies of charged states, and of those with a shallow or localised carrier.", "The remaining notes are on the crystal's structure and ground state.", "Another structure of this formula, one from the Materials Project in space group P-4m2, lies 6 meV per atom below the crystal."]}, "run_times": {"this_property": ["Our DFT code, r²SCAN single point (4 atoms, 144 k-points): 4 s on 4 vCPUs (AMD EPYC).", "Our DFT code, HSE06 single point (4 atoms, 144 k-points): 11 s on 16 vCPUs (AMD EPYC).", "Our DFT code, r²SCAN single point with band energies (4 atoms, 288 k-points, bands at 4 k-points): 7 s on 4 vCPUs (AMD EPYC).", "Our DFT code, r²SCAN DFPT Γ-point phonons, permittivity and Born charges with their ground state (4 atoms, 240 k-points, further k-points of its own for the field's response): 36 s on 4 vCPUs (AMD EPYC).", "pydefect, finite-size charge corrections, 22 runs: 2 to 4 s each on 4 vCPUs, summing to 59 s.", "Its runs, timed or not, include those on the perfect crystal, and any on an element, but not those behind its hull of competing phases."]}}